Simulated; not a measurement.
{"material": "amorphous Sb₃₀Te₇₀", "nominal_atomic_percent": {"Sb": 30.0, "Te": 70.0}, "how_its_cells_were_made": "A learned potential (a NEP) cooled 6 melts of about 100 atoms (starting temperature 1200 K) at 0.7 to 6.3 K/ps, under 0.3 GPa, and another, PET-MAD, annealed them. VASP, in r²SCAN+rVV10 without spin, then relaxed each glass's atoms and volume at 0 K. The melts were cooled under a load, which was chosen to bring six trial glasses near their measured densities. So fast a quench leaves more disorder than a real glass has, and the composition may really crystallise or unmix.", "cell": "Number 3 of 6. One cell's values scatter about the glass's.", "atoms_in_the_cell": {"Sb": 30, "Te": 70}, "structure": {"method": "A learned potential's quench, last relaxed in r²SCAN+rVV10 by our DFT code.", "cubic_cell_side_angstrom": 15.298, "positions_angstrom": {"Sb": [[8.93, 10.52, 2.15], [8.75, 14.91, 4.37], [5.58, 6.59, 9.31], [2.89, 0.96, 1.17], [7.89, 1.25, 9.52], [7.89, 10.25, 6.84], [9.94, 14.56, 0.47], [6.3, 10.41, 10.87], [13.3, 1.87, 4.76], [3.89, 5.57, 2.43], [9.75, 8.12, 9.85], [2.61, 4.13, 10.0], [5.11, 14.32, 7.51], [7.9, 14.47, 12.14], [13.4, 8.96, 11.23], [3.86, 3.68, 6.06], [13.78, 2.26, 8.72], [11.26, 8.47, 5.35], [1.94, 12.38, 3.27], [13.27, 13.0, 9.52], [11.17, 11.88, 13.39], [4.7, 12.42, 13.73], [0.19, 10.44, 7.24], [4.1, 8.3, 5.35], [3.32, 9.02, 0.56], [5.0, 4.6, 14.05], [13.94, 8.9, 15.09], [11.38, 1.1, 12.27], [4.54, 0.75, 12.45], [1.71, 11.38, 10.85]], "Te": [[11.43, 11.38, 1.07], [1.27, 8.93, 9.38], [5.27, 15.29, 15.18], [12.78, 10.58, 8.0], [13.66, 9.29, 3.69], [8.44, 3.07, 5.35], [5.69, 5.94, 4.84], [5.06, 1.4, 9.04], [14.22, 11.48, 12.24], [12.11, 14.21, 7.01], [10.29, 1.21, 2.57], [6.67, 7.13, 1.17], [9.64, 7.57, 3.15], [2.29, 8.41, 3.17], [14.21, 6.42, 8.75], [10.1, 11.12, 5.09], [7.99, 5.62, 14.29], [3.64, 6.46, 11.36], [0.16, 4.37, 0.77], [2.86, 5.81, 7.65], [4.35, 11.68, 1.09], [12.17, 3.69, 14.05], [4.0, 9.82, 12.58], [2.11, 3.74, 3.87], [11.66, 5.4, 11.92], [12.49, 14.9, 14.42], [7.44, 9.41, 15.06], [2.72, 2.78, 13.2], [8.7, 7.53, 7.13], [8.27, 3.74, 8.03], [14.33, 4.48, 4.99], [6.2, 3.06, 11.88], [3.05, 11.56, 5.8], [2.14, 1.73, 7.53], [5.56, 12.22, 4.53], [7.6, 13.27, 2.34], [14.87, 7.26, 13.02], [1.07, 14.18, 0.2], [3.24, 14.94, 3.68], [6.34, 9.5, 4.09], [11.65, 5.11, 5.59], [11.21, 1.37, 7.86], [13.46, 13.98, 2.53], [14.99, 0.45, 6.71], [2.22, 5.99, 15.14], [14.1, 0.66, 11.08], [9.29, 10.84, 9.38], [7.9, 14.16, 7.89], [10.38, 13.99, 10.92], [8.98, 3.9, 0.99], [14.73, 1.19, 2.46], [14.83, 2.86, 13.74], [4.41, 12.69, 9.8], [14.74, 12.79, 4.64], [14.13, 7.03, 1.96], [5.14, 9.31, 8.54], [0.72, 13.23, 8.83], [7.39, 7.67, 11.41], [11.75, 5.03, 8.42], [6.42, 1.27, 4.63], [15.0, 7.94, 5.78], [0.93, 10.47, 0.21], [8.72, 1.18, 13.99], [5.35, 3.32, 1.31], [10.93, 9.07, 12.77], [15.19, 4.7, 10.71], [2.24, 13.81, 13.04], [11.09, 5.66, 1.6], [9.11, 4.18, 11.73], [8.29, 12.22, 13.86]]}}, "density": {"method": "The volume that VASP's r²SCAN+rVV10 gave after the learned potential's quench.", "known_error": "It was about 4% under the measured density in 32 chalcogenide glasses and films.", "g_per_cm3": 5.84}, "thermal_conductivity": {"method": "Calculated by the harmonic theory of Allen and Feldman, in r²SCAN+rVV10 without spin, by our plane-wave PAW DFT code. That relaxed the cell's atoms again at its volume, to 0.003 eV/Å, and found its force constants by perturbation theory, at 300 eV and Γ. They were interpolated to 4×4×4 wavevectors, with the long-ranged forces of the Born charges. A mode's diffusivity sums its couplings to the others by the heat flux, and we gave that sum's delta function a Gaussian's standard deviation of 0.25 meV, which is four spacings of the lower half of the modes. The modes have Bose–Einstein statistics, and the structure is frozen at every temperature. Anharmonicity, the long free paths of sound waves, any electrons' heat and a film's interfaces are left out.", "known_error": "It usually reads low, and it failed its check on changes. For about 35 chalcogenide glasses and films at room temperature, it gave a median of about 0.75 of the measured value, and 0.6 to 1.15 for eight in ten. Most bulk selenides read about 0.7, as did Ge₂Sb₂Te₅, the best-measured film, while one laboratory's films and two Te-rich glasses mostly read high. It followed the changes among bulk Ge–Ga–Se glasses, but among like tellurides it did worse than assuming none. Other temperatures are unchecked, and many such glasses soften or crystallise below 600 K.", "cautions": ["Some of these results are doubtful; see the notes after them."], "at_300_k_w_per_m_k": 0.163, "along_x_y_and_z_at_300_k_w_per_m_k": [0.161, 0.16, 0.168], "by_temperature_w_per_m_k": {"100 K": 0.153, "150 K": 0.159, "200 K": 0.161, "250 K": 0.162, "300 K": 0.163, "400 K": 0.164, "500 K": 0.164, "600 K": 0.164}, "notes_on_the_results": {"cautions": ["In this cell, some interpolated modes away from Γ are imaginary, and are left out."]}}, "dielectric_response": {"method": "Perturbation theory in r²SCAN+rVV10 by our DFT code, on one shifted k-point, with the ions' part from the harmonic modes at Γ. One soft mode can dominate that part in a cell.", "known_error": "These weren't checked against measurements, and defect levels in a quenched cell's gap can inflate them. In 99 chalcogenide cells the electronic constant was a median 6% above that of a method in VASP, and the static one 9%. In this cell, the program warned that the k-points may be too few for this response.", "electronic_dielectric_constant": 21.8, "static_dielectric_constant": 47.8, "mean_born_charges_e": {"Sb": 3.54, "Te": -1.52}}, "notes_on_the_results": {"remarks": ["5 of the 6 melts showed Bragg peaks at first, and ended amorphous only when cooled again, faster."]}, "run_times": ["r²SCAN+rVV10 relaxation, perturbation theory with a field and Allen–Feldman sums in our DFT code (100 atoms): 3,477 s on 16 vCPUs (AMD EPYC)."]}